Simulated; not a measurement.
{"formula": "Ba2GdInTe5", "space_group": "Cmc2_1", "property": "a lanthanide's 4f levels, the gap with them, and whether a valence holds", "method": {"name": "r²SCAN+U on the 4f shell, starting from the crystal as relaxed in r²SCAN+rVV10", "program": "our DFT code", "settings": {"U": 5, "valence": 3}, "run_in": "r²SCAN+U, with Gd³⁺ and U = 5 eV", "in_general": "The crystal is recalculated, unmoved, with U on the 4f electrons, their spins usually parallel, without spin–orbit coupling or multiplets. Gaps are mostly too narrow: at U = 5 eV, EuO gets 0.3 eV in its measured cell, against 0.9 measured (Steeneken, arXiv:1203.6771), and less if relaxed without U. Trivalent ions' 4f levels lie too low against anions' states (empty ones by 1.5–2.5 eV in four oxides), widening Ce³⁺'s gaps. Our DFT code or VASP gives the states and their weights on the 4f shell, and our own scripts steer the shell to its valence and read the levels from those weights.", "caveats": ["This method tends to put a trivalent ion's 4f levels too low against an anion's states. At U = 5 eV, measured gaps put that error at 1.5 to 2.5 eV for the empty levels of four oxides. Filled levels seem at least as far off, and the error may be different beside other anions.", "The U of 5 eV was chosen here among published values, partly by the measured gaps of the lanthanides' sesquioxides, which may have included this crystal."]}, "structure": {"cell": {"a": 4.56, "b": 20.265, "c": 14.185}, "sites": [["Ba", "4a", 0, 0.1189, 0], ["Ba", "4a", 0, 0.1298, 0.3659], ["Gd", "4a", 0, 0.2085, 0.6645], ["In", "4a", 0, 0.4438, 0.2485], ["Te", "4a", 0, 0.048, 0.6315], ["Te", "4a", 0, 0.2925, 0.0196], ["Te", "4a", 0, 0.3102, 0.319], ["Te", "4a", 0, 0.3569, 0.6808], ["Te", "4a", 0, 0.4958, 0.9207]], "relaxed_in": "r²SCAN+rVV10", "starting_structure": "a measured one from the Crystallography Open Database"}, "values": {"band_gap_with_the_4f_electrons_by_r²SCAN+U_in_eV": 1.0, "position_of_the_highest_filled_4f_level_by_r²SCAN+U_in_eV": -8.1, "position_of_the_lowest_empty_4f_level_by_r²SCAN+U_in_eV": 3.8, "whether_the_4f_shell_keeps_its_valence_in_r²SCAN+U": true}, "notes_on_the_results": {"notes": ["4f levels: our DFT code calculated the crystal again in r²SCAN+U, with U − J = 5 eV on Gd's 4f electrons, which are in the valence, without spin–orbit coupling and without moving an atom. It started Gd as Gd³⁺, 4f⁷, with all 4f spins parallel.", "The shell keeps that count. Its empty orbitals take 0.02 electrons more, by mixing with the neighbours' states.", "The highest filled 4f level is centred 8.1 eV below the top of the filled states that are less than half 4f, and the lowest empty one 3.8 eV above that top. This method tends to put a trivalent ion's 4f levels too low against an anion's states. At U = 5 eV, measured gaps put that error at 1.5 to 2.5 eV for the empty levels of four oxides. Filled levels seem at least as far off, and the error may be different beside other anions.", "Band gap with the 4f electrons: 1.00 eV, from states that are 0% 4f to states that are 0% 4f.", "The spin moment on Gd is 7.08 μB, and the net spin moment 7.00 μB per formula unit."]}, "run_times": {"this_calculation": ["Our DFT code, r²SCAN+U ground state and band edges (18 atoms, 10 k-points, spin-polarised): 2.9 min on 16 vCPUs (AMD EPYC)."]}}